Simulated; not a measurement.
{"material": "amorphous SiO₂/largely crystalline HfO₂ with an oxide layer of 75% Be and 25% Mg", "family": "dipole layers between amorphous silica and largely crystalline hafnia", "design": {"dopant": "Be", "codopant": "Mg", "share": 25}, "added_cations_1e14_per_cm2": {"Be": 5.44, "Mg": 1.81}, "method": "Learned potentials made this structure. NEP89 quenched the two films, and PET-MAD relaxed them, and then, with every mass set to 25 u, melted the middle of the stack at 5000 K, held it at 3200 K for 4.5 ps, cooled it to 1400 K in 9 ps and then to 100 K, and relaxed it. r²SCAN at 500 eV (PAW, Γ point, dipole correction) then relaxed it for up to 12 steps, towards 0.12 eV/Å. Atoms tagged 0 stayed where the potentials put them, and those tagged 2 moved as one body. The undoped stacks' and crystalline oxides' values were calculated beforehand in the DFT code, with the same PAW files. A threshold shift is the vacuum step of a blank, which is the same stack with a layer of HfO₂, less this stack's.", "check_against_measurements": "This method missed its check: for six elements, differences between mean shifts were 0.32 V off, where 0.25 was allowed and predicting no change gives 0.44. That supports a large change's direction, and not its size. The other quantities are unchecked. No measured shift was compared for Be.", "limits": "There is no silicon channel, gate metal or fixed charge, and the layer was put at the interface by hand. The potentials have no explicit long-range electrostatics. PET-MAD's energies favour large dipoles more than r²SCAN's do, so it probably exaggerates differences between layers. The slab's free faces can set its gap. The melt's height is fixed by an assumed volume for each oxide, which the added thickness mostly repeats.", "note": "This is one small glass. Its step scatters from glass to glass by 0.6 to 1.2 V, depending on the layer, so only the mean of many is a prediction. A state's shares are as the DFT code divides it among the atoms, and another division would give other shares.", "zero_of_the_shifts": "The blank only adds HfO₂ to HfO₂, which should shift nothing, yet its vacuum step lies 0.26 ± 0.05 V from that of the stack with no layer, for an unknown cause. So the zero of these shifts is unsure by about that much, and those from the blank were mostly more negative than the measured ones.", "threshold_shift_of_all_cells_V": {"mean": 0.016, "standard_error": 0.08, "cells": 127, "mean_from_the_stack_with_no_layer": 0.277}, "r2SCAN": {"vacuum_step_hafnia_less_silica_eV": -3.097, "slab_gap_eV": 3.146, "highest_filled_state_shares": {"Si": 0.03, "O": 0.95, "Hf": 0.0, "Mg": 0.02, "Be": 0.0}, "lowest_empty_state_shares": {"Si": 0.0, "O": 0.39, "Hf": 0.61, "Mg": 0.0, "Be": 0.0}, "threshold_shift_V": 1.617, "largest_force_left_eV_per_angstrom": 0.116, "dopants": {"Be": {"effective_coordination_number": 3.13, "oxygen_bond_angstrom": 1.583, "share_of_its_oxygens_on_Si": 0.8, "share_of_its_oxygens_on_Hf": 0.2}, "Mg": {"effective_coordination_number": 3.27, "oxygen_bond_angstrom": 1.952, "share_of_its_oxygens_on_Si": 1.0, "share_of_its_oxygens_on_Hf": 0.29}}, "Si_O_Si_bridges": 39, "oxygens_on_one_Si": 18, "O_O_bonds": 0}, "structure_from_the_learned_potentials": {"cell_angstrom": [10.5, 10.5, 28.0], "elements": "Si O Si O O O O O O Si O O Si O O O Si O O O Si O O O Si O O O O O Si O Si Si Si Si Si Si O O O O O Si Si O O O Si O O Si O Si Si O O Si O Si O O O O Si O O O O O Si O O Hf O O O O O O O O Hf Hf O Hf O O Hf O O O O O O O O O Hf Hf Hf Hf Hf Hf Hf O Hf O O O O O Hf Hf Hf Hf O O O Hf O O O Hf O O O Hf O O O O O Hf Hf O O O O Hf O Hf O O Mg O O Be Be Mg O Be Be O O Be O O Be O", "tags": "0010100110000100011111110000010100001110001101101101011001100100011011102112212211121121212121122212121112211112112122112222112222121221121212211111111111111111", "positions_angstrom": [[4.132, 8.754, 6.054], [2.688, 8.373, 5.353], [9.842, 6.445, 15.202], [7.721, 10.191, 6.416], [5.155, 7.467, 11.801], [3.812, 10.216, 6.662], [1.936, 1.716, 6.173], [4.0, 3.181, 10.235], [2.021, 8.303, 14.927], [5.612, 3.394, 6.766], [0.353, 2.418, 8.263], [10.269, 0.332, 6.769], [8.254, 7.881, 8.59], [9.677, 2.91, 10.419], [8.756, 3.938, 8.025], [3.432, 5.638, 8.473], [9.342, 2.672, 8.856], [1.742, 1.939, 10.666], [6.525, 2.578, 10.855], [8.73, 8.368, 12.629], [2.124, 6.812, 14.201], [3.402, 9.384, 12.481], [5.962, 9.938, 12.304], [1.353, 6.182, 9.982], [0.407, 1.832, 6.724], [3.043, 1.366, 8.442], [9.001, 9.326, 8.573], [4.945, 4.82, 6.343], [0.233, 7.231, 5.674], [9.891, 6.22, 11.703], [9.237, 6.753, 6.113], [3.26, 7.896, 10.064], [8.638, 3.799, 6.398], [2.546, 6.866, 9.098], [3.883, 5.871, 6.918], [1.753, 7.31, 6.2], [0.954, 5.869, 11.499], [4.471, 0.062, 12.088], [5.044, 7.185, 16.696], [9.83, 2.774, 5.897], [2.514, 5.866, 6.022], [5.71, 3.415, 8.371], [0.138, 2.049, 12.66], [9.89, 1.146, 13.77], [7.04, 8.724, 6.196], [5.85, 5.17, 10.253], [6.16, 7.688, 14.241], [8.46, 1.379, 8.378], [5.589, 3.544, 9.997], [0.048, 10.122, 13.629], [4.424, 7.41, 6.942], [8.552, 7.109, 11.67], [5.634, 8.903, 5.392], [5.731, 5.908, 11.683], [0.553, 2.817, 11.331], [9.16, 6.843, 7.736], [8.917, 5.226, 5.685], [3.206, 1.807, 9.982], [8.094, 7.423, 10.132], [3.354, 1.25, 6.874], [6.888, 8.104, 7.718], [1.104, 4.283, 11.742], [7.098, 3.296, 6.101], [4.581, 2.198, 6.362], [8.854, 0.055, 7.528], [10.496, 1.68, 15.185], [4.548, 1.39, 13.038], [1.863, 7.658, 7.82], [7.289, 6.196, 12.308], [3.619, 6.282, 14.512], [4.035, 2.071, 14.449], [8.114, 7.74, 5.45], [9.095, 1.526, 22.593], [6.56, 1.369, 16.855], [7.856, 5.02, 18.946], [6.286, 1.524, 22.643], [9.096, 5.028, 22.591], [7.923, 8.516, 18.994], [1.356, 3.275, 20.832], [3.851, 8.524, 22.594], [5.172, 8.468, 18.869], [10.443, 5.059, 18.986], [1.453, 8.677, 17.023], [10.39, 10.273, 22.22], [5.309, 1.759, 18.374], [3.898, 3.216, 18.539], [3.846, 1.531, 22.589], [5.076, 4.899, 18.056], [7.724, 1.526, 21.12], [8.298, 1.494, 18.906], [3.887, 6.774, 20.634], [2.773, 1.495, 18.998], [9.102, 8.527, 22.594], [2.601, 3.298, 16.998], [0.855, 5.88, 14.717], [3.843, 5.028, 22.595], [6.285, 5.024, 22.645], [3.881, 3.282, 20.634], [6.644, 5.107, 16.829], [5.14, 6.775, 22.22], [6.491, 8.546, 17.382], [2.475, 5.026, 21.118], [9.04, 3.374, 18.524], [9.163, 6.684, 18.523], [3.904, 6.807, 18.401], [6.606, 3.275, 20.831], [10.393, 6.775, 22.216], [0.286, 0.078, 17.379], [7.843, 10.193, 16.972], [7.555, 3.276, 16.989], [10.05, 5.931, 16.767], [9.132, 3.274, 20.637], [1.252, 4.866, 17.49], [1.418, 1.563, 16.492], [7.723, 5.026, 21.12], [3.978, 10.299, 18.473], [9.135, 10.274, 20.636], [1.037, 5.026, 22.642], [8.486, 5.824, 14.654], [9.203, 10.128, 18.464], [1.036, 1.524, 22.647], [6.292, 8.527, 22.646], [6.61, 10.274, 20.828], [5.136, 3.276, 22.218], [5.922, 5.364, 15.02], [2.699, 1.162, 14.817], [6.611, 6.776, 20.834], [5.143, 10.274, 22.218], [1.359, 10.276, 20.832], [3.886, 10.272, 20.637], [10.376, 8.296, 18.279], [9.136, 6.777, 20.634], [0.161, 3.03, 17.445], [2.478, 8.526, 21.12], [2.472, 1.526, 21.121], [3.645, 3.589, 14.413], [2.71, 4.998, 19.004], [1.362, 6.777, 20.826], [5.353, 1.912, 15.443], [10.386, 3.274, 22.22], [2.659, 10.28, 16.938], [7.728, 8.526, 21.121], [1.043, 8.524, 22.643], [2.662, 8.584, 18.845], [6.946, 1.366, 12.284], [7.633, 6.832, 17.116], [8.306, 1.17, 13.619], [9.632, 8.854, 13.778], [5.055, 6.841, 15.086], [2.033, 9.972, 13.823], [2.23, 6.719, 17.187], [7.086, 6.293, 14.081], [3.733, 8.095, 11.449], [5.343, 10.163, 16.955], [4.972, 4.936, 12.639], [5.928, 8.43, 12.882], [1.885, 6.787, 12.55], [4.068, 0.574, 10.625], [4.376, 4.858, 14.022], [9.872, 8.06, 15.127]]}, "structure_after_r2SCAN": {"cell_angstrom": [10.5, 10.5, 28.0], "elements": "Si O Si O O O O O O Si O O Si O O O Si O O O Si O O O Si O O O O O Si O Si Si Si Si Si Si O O O O O Si Si O O O Si O O Si O Si Si O O Si O Si O O O O Si O O O O O Si O O Hf O O O O O O O O Hf Hf O Hf O O Hf O O O O O O O O O Hf Hf Hf Hf Hf Hf Hf O Hf O O O O O Hf Hf Hf Hf O O O Hf O O O Hf O O O Hf O O O O O Hf Hf O O O O Hf O Hf O O Mg O O Be Be Mg O Be Be O O Be O O Be O", "tags": "0010100110000100011111110000010100001110001101101101011001100100011011102112212211121121212121122212121112211112112122112222112222121221121212211111111111111111", "positions_angstrom": [[4.132, 8.754, 6.054], [2.688, 8.373, 5.353], [9.585, 6.242, 15.01], [7.721, 10.191, 6.416], [4.966, 7.456, 11.848], [3.812, 10.216, 6.662], [1.936, 1.716, 6.173], [3.934, 3.225, 10.182], [1.76, 8.073, 14.781], [5.612, 3.394, 6.766], [0.353, 2.418, 8.263], [10.269, 0.332, 6.769], [8.254, 7.881, 8.59], [9.621, 2.831, 10.436], [8.756, 3.938, 8.025], [3.432, 5.638, 8.473], [9.342, 2.672, 8.856], [1.704, 1.918, 10.63], [6.452, 2.649, 10.834], [8.692, 8.198, 12.669], [1.83, 6.639, 14.015], [3.254, 9.355, 12.498], [5.82, 9.882, 12.343], [1.302, 6.128, 9.885], [0.407, 1.832, 6.724], [3.043, 1.366, 8.442], [9.001, 9.326, 8.573], [4.945, 4.82, 6.343], [0.233, 7.231, 5.674], [9.675, 6.041, 11.498], [9.237, 6.753, 6.113], [3.188, 7.919, 10.072], [8.638, 3.799, 6.398], [2.546, 6.866, 9.098], [3.883, 5.871, 6.918], [1.753, 7.31, 6.2], [0.762, 5.782, 11.34], [4.339, 0.053, 12.225], [4.521, 6.712, 16.461], [9.83, 2.774, 5.897], [2.514, 5.866, 6.022], [5.71, 3.415, 8.371], [0.162, 1.881, 12.633], [9.735, 1.043, 13.657], [7.04, 8.724, 6.196], [5.784, 5.236, 10.133], [5.861, 7.642, 14.353], [8.46, 1.379, 8.378], [5.52, 3.595, 9.958], [-0.095, 10.008, 13.75], [4.424, 7.41, 6.942], [8.406, 7.02, 11.63], [5.634, 8.903, 5.392], [5.537, 5.922, 11.56], [0.503, 2.734, 11.327], [9.16, 6.843, 7.736], [8.917, 5.226, 5.685], [3.175, 1.83, 9.977], [7.975, 7.474, 10.129], [3.354, 1.25, 6.874], [6.888, 8.104, 7.718], [0.999, 4.228, 11.708], [7.098, 3.296, 6.101], [4.581, 2.198, 6.362], [8.854, 0.055, 7.528], [10.052, 1.673, 15.117], [4.39, 1.185, 13.385], [1.863, 7.658, 7.82], [7.048, 6.217, 12.243], [3.321, 6.065, 14.224], [3.569, 2.017, 14.54], [8.114, 7.74, 5.45], [8.43, 1.172, 22.293], [6.011, 1.064, 16.894], [7.217, 4.692, 18.654], [5.621, 1.17, 22.343], [8.43, 4.674, 22.291], [7.269, 8.171, 18.669], [0.691, 2.921, 20.532], [3.186, 8.171, 22.294], [4.574, 8.153, 18.467], [9.793, 4.735, 18.754], [0.826, 8.35, 16.753], [9.725, 9.919, 21.92], [4.737, 1.271, 18.42], [3.371, 2.842, 18.201], [3.181, 1.177, 22.289], [4.483, 4.556, 17.892], [7.058, 1.172, 20.82], [7.581, 1.146, 18.596], [3.222, 6.42, 20.334], [2.112, 1.167, 18.627], [8.436, 8.173, 22.294], [2.038, 3.051, 16.708], [0.568, 5.7, 14.519], [3.178, 4.674, 22.295], [5.62, 4.67, 22.345], [3.216, 2.928, 20.334], [6.046, 4.762, 16.645], [4.475, 6.421, 21.92], [5.917, 8.208, 16.924], [1.809, 4.672, 20.818], [8.452, 3.046, 18.27], [8.569, 6.355, 18.236], [3.317, 6.463, 18.134], [5.941, 2.921, 20.531], [9.728, 6.421, 21.916], [-0.303, -0.28, 17.148], [7.281, 9.876, 16.676], [7.04, 2.952, 16.736], [9.572, 5.596, 16.524], [8.467, 2.92, 20.337], [0.686, 4.516, 17.3], [0.918, 1.255, 16.43], [7.058, 4.672, 20.82], [3.401, 9.925, 18.191], [8.47, 9.92, 20.336], [0.371, 4.672, 22.342], [8.293, 5.756, 14.3], [8.598, 9.746, 18.184], [0.37, 1.17, 22.347], [5.627, 8.173, 22.346], [5.944, 9.92, 20.528], [4.47, 2.922, 21.918], [5.729, 5.196, 14.764], [2.268, 1.062, 14.806], [5.946, 6.422, 20.534], [4.478, 9.92, 21.918], [0.694, 9.922, 20.532], [3.22, 9.918, 20.337], [9.764, 7.962, 18.083], [8.47, 6.423, 20.334], [-0.318, 2.628, 17.475], [1.813, 8.172, 20.82], [1.807, 1.172, 20.821], [3.193, 3.465, 14.085], [2.114, 4.616, 18.752], [0.697, 6.423, 20.526], [4.561, 2.108, 15.889], [9.721, 2.92, 21.92], [2.09, 9.898, 16.664], [7.062, 8.172, 20.821], [0.377, 8.17, 22.343], [2.053, 8.243, 18.615], [6.938, 1.204, 11.944], [7.103, 6.474, 16.807], [8.21, 0.994, 13.288], [9.503, 8.744, 13.823], [4.731, 6.524, 14.862], [1.882, 9.82, 13.856], [1.664, 6.381, 16.967], [6.854, 6.149, 13.98], [3.6, 8.132, 11.458], [4.783, 9.912, 16.633], [4.698, 4.875, 12.364], [5.716, 8.387, 12.95], [1.585, 6.757, 12.404], [4.034, 0.683, 10.786], [3.862, 4.685, 13.566], [9.708, 7.877, 15.2]]}, "run_times": ["melt and quench of 2 cells with the learned potential PET-MAD, 64 runs (160 atoms): 1,995 to 9,053 s each on 4 vCPUs (AMD EPYC, Intel Xeon).", "r²SCAN relaxation, 128 runs (160 atoms): 138 to 1,126 s each on 16 vCPUs (AMD EPYC, Intel Xeon).", "HSE06 single point, 4 runs (160 atoms): 583 to 738 s each on 16 vCPUs (Intel Xeon)."]}